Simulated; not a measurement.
{"formula": "KLi2As", "space_group": "Pmmn", "property": "elastic stiffness", "method": {"name": "r²SCAN, from the stresses under strains of about 1% with the atoms relaxed, at 0 K", "program": "dft", "known_error": "In our tests of r²SCAN on semiconductors and insulators without moments, the bulk modulus was typically 6% from the measured one (167 crystals), and the shear modulus 4%, mostly too high (57)."}, "notes": ["The constants are the independent ones, in Voigt's notation, with x along a and y in the plane of a and b.", "The first three moduli are a polycrystal's, as Hill's means of Reuss's and Voigt's bounds, and they give the sound speeds and the Debye temperature. The hydrostatic bulk modulus is a single crystal's, in the limit of zero pressure. The minimum conductivity is Cahill's estimate of what vibrations alone would carry in the same solid fully disordered, at high temperature, and isn't the crystal's.", "An elastically stable crystal can still have unstable vibrations.", "The remaining notes are on the crystal's structure and ground state.", "The gap in r²SCAN is typically 20 to 30% too narrow, by our tests."], "caution": "Some of these results are doubtful; see the notes after them.", "values": {"bulk_modulus_GPa": 21.8, "shear_modulus_GPa": 14.2, "young_modulus_GPa": 35.0, "poisson_ratio": 0.23, "elastically_stable": true, "elastic_constants_GPa": {"C11": 76.3, "C12": 10.5, "C13": 1.9, "C22": 30.8, "C23": 19.9, "C33": 30.8, "C44": 13.8, "C55": 9.6, "C66": 27.0}, "density_g_per_cm3": 2.28, "hydrostatic_bulk_modulus_GPa": 21.1, "bulk_modulus_bounds_GPa": [21.1, 22.5], "shear_modulus_bounds_GPa": [11.3, 17.1], "universal_anisotropy_index": 2.6, "bulk_over_shear_modulus": 1.53, "young_moduli_along_x_y_z_GPa": [71.4, 16.8, 17.6], "linear_compressibilities_along_x_y_z_per_TPa": [10.6, 14.3, 22.6], "longitudinal_sound_speed_km_per_s": 4.22, "transverse_sound_speed_km_per_s": 2.5, "mean_sound_speed_km_per_s": 2.76, "debye_temperature_K": 288, "minimum_lattice_thermal_conductivity_W_per_m_K": 0.63}, "structure": {"origin_choice": 2, "cell": {"a": 4.444, "b": 6.676, "c": 6.271}, "sites": [["K", "2a", 0.25, 0.25, 0.0989], ["Li", "4e", 0.25, 0.0546, 0.596], ["As", "2b", 0.25, 0.75, 0.3385]], "relaxed_in": "r²SCAN", "starting_structure": "a calculated one from the Materials Project"}, "ground_state": {"method": "r²SCAN", "program": "dft", "energy_above_hull_meV_per_atom": 0, "magnetic_order": "none"}, "notes_on_the_results": {"notes": ["The crystal is so anisotropic that its polycrystal's shear modulus, and what follows from that, is only a rough guide."]}, "run_times": {"this_property": ["r²SCAN relaxation in a fixed cell for the elastic constants, 6 runs (8 atoms, 120 k-points, 4 steps): 6 to 13 s each on 16 vCPUs (AMD EPYC), summing to 54 s.", "r²SCAN relaxation in a fixed cell for the elastic constants (8 atoms, 120 k-points, 2 steps): 10 s on 4 vCPUs (AMD EPYC).", "Together these used 15 vCPU-minutes."]}}